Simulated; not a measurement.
{"formula": "In", "space_group": "I4/mmm", "property": "sound speeds, the Debye temperature, and rough estimates of the thermal conductivity", "method": {"name": "Christoffel's equation for sound, starting from the crystal as relaxed in PBEsol", "program": "dft", "run_in": "PBEsol", "by_quantity": ["Debye temperature, longitudinal speed of sound, transverse speed of sound: PBEsol, from the elastic constants"], "in_general": "The elastic constants, from strained cells in the ground state's own method, give the speeds and the Debye temperature. Cahill's model gives the conductivity of a glass, and Slack's formula a rough one for the crystal, with no scattering calculated and the anharmonicity guessed from Poisson's ratio. In our test on 51 measured crystals, with r²SCAN's elastic constants, Slack's was typically off by a factor of 2.6, either way. The ground state's own program gives the stresses. Our own scripts fit the elastic constants to them, and apply the published formulas."}, "structure": {"cell": {"a": 3.179, "c": 5.061}, "sites": [["In", "2a", 0, 0, 0]], "relaxed_in": "PBEsol", "starting_structure": "a measured one from the Crystallography Open Database"}, "values": {"longitudinal_sound_speed_of_a_polycrystal_in_km/s": 2.75, "shear_sound_speed_of_a_polycrystal_in_km/s": 1.06, "Debye_mean_of_the_sound_speeds_in_km/s": 1.17, "highest_sound_speed_in_any_direction_in_km/s": 3.04, "lowest_sound_speed_in_any_direction_in_km/s": 0.9, "acoustic_impedance_of_a_polycrystal_in_MRayl": 20.5, "Debye_temperature_from_the_elastic_constants_in_K": 119, "least_lattice_thermal_conductivity_at_300_K_by_Cahill's_model_in_W/(m_K)": 0.31, "lattice_thermal_conductivity_at_300_K_by_Slack's_formula_in_W/(m_K)": null}, "notes_on_the_results": {"notes": ["Sound, from the elastic constants by the DFT code's PBEsol: in a polycrystal 2.75 km/s lengthwise and 1.06 in shear, from a bulk modulus of 45.0 GPa, a shear modulus of 8.4 GPa and a density of 7.45 g/cm³. Its acoustic impedance is 20.5 MRayl.", "The three waves' speeds in km/s are 3.04, 0.95 and 0.90 along a; 2.66, 0.90 and 0.90 along c. Over all directions they range from 0.90 to 3.04.", "Debye temperature: 119 K, from a mean speed of 1.17 km/s, which is over the single crystal's directions and weights the slowest waves most.", "Cahill's model gives 0.31 W/(m K) at 300 K for the conductivity that its lattice would have as a glass, which is roughly the least that it could have.", "In PBEsol it is a metal, whose electrons carry and scatter heat, so Slack's estimate is left out."]}, "run_times": {"this_calculation": ["PBEsol relaxation in a fixed cell for the elastic constants, 2 runs (1 atom, 26×26×26 k-mesh, 1 step): 5 to 15 s each on 16 vCPUs (Intel Xeon).", "PBEsol relaxation in a fixed cell for the elastic constants, 2 runs (1 atom, 26×26×26 k-mesh, 1 step): 13 to 23 s each on 4 vCPUs (Intel Xeon).", "Together these used 7.7 vCPU-minutes."]}}